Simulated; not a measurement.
{"formula": "Ba2B10O17", "space_group": "P-1", "property": "relaxed structure and ground state", "method": {"name": "vdW-DF-cx", "program": "VASP 6.6.1", "in_general": "The crystal is relaxed with density functional theory in VASP, a plane-wave PAW code, using vdW-DF-cx, a nonlocal van der Waals functional, with spin. DFT starts from a learned potential's guess (PET-MAD or PET-OMat) where that lies near the starting structure, and from the starting structure too where the guess goes far. A few collinear magnetic orders are tried wherever a moment survives, and the relaxation keeps the starting symmetry unless such an order lowers it. All this is at 0 K, for perfectly ordered crystals, without zero-point energy, spin–orbit coupling or a Hubbard U. VASP gives the energies, forces and stresses, and our own optimiser moves the atoms and the cell, with the stress corrected for the finite cutoff."}, "structure": {"cell": {"a": 6.722, "b": 9.816, "c": 9.97, "alpha": 77.28, "beta": 83.44, "gamma": 73.69}, "sites": [["Ba", "2i", 0.2254, 0.4754, 0.2001], ["Ba", "2i", 0.2536, 0.0202, 0.2773], ["B", "2i", 0.0182, 0.7706, 0.4709], ["B", "2i", 0.1423, 0.2531, 0.9838], ["B", "2i", 0.2031, 0.7029, 0.8819], ["B", "2i", 0.2354, 0.5063, 0.5254], ["B", "2i", 0.2456, 0.1101, 0.7013], ["B", "2i", 0.255, 0.9939, 0.9575], ["B", "2i", 0.2776, 0.8057, 0.6295], ["B", "2i", 0.3005, 0.389, 0.7788], ["B", "2i", 0.3539, 0.2434, 0.4747], ["B", "2i", 0.4849, 0.7319, 0.0188], ["O", "2i", 0.0493, 0.131, 0.6637], ["O", "2i", 0.0467, 0.6517, 0.9593], ["O", "2i", 0.1168, 0.1041, 0.0117], ["O", "2i", 0.1208, 0.6252, 0.4409], ["O", "2i", 0.154, 0.3156, 0.8348], ["O", "2i", 0.1561, 0.7858, 0.7525], ["O", "2i", 0.1601, 0.2295, 0.4295], ["O", "2i", 0.1773, 0.8314, 0.5109], ["O", "2i", 0.2418, 0.5005, 0.6654], ["O", "2i", 0.3201, 0.2532, 0.0535], ["O", "2i", 0.3236, 0.0132, 0.8204], ["O", "2i", 0.3391, 0.8683, 0.0472], ["O", "2i", 0.3497, 0.3967, 0.4616], ["O", "2i", 0.3947, 0.1631, 0.6163], ["O", "2i", 0.3956, 0.6605, 0.9332], ["O", "2i", 0.4802, 0.8097, 0.6289], ["O", "2i", 0.4796, 0.3679, 0.8418]], "relaxed_in": "vdW-DF-cx", "starting_structure": "a measured one from the Crystallography Open Database", "before_relaxation": {"space_group": "P-1", "cell": {"a": 6.713, "b": 9.87, "c": 10, "alpha": 76.86, "beta": 83.2, "gamma": 73.33}, "sites": [["Ba", "2i", 0.2269, 0.4766, 0.2026], ["Ba", "2i", 0.2517, 0.0198, 0.2783], ["B", "2i", 0.0182, 0.7677, 0.4733], ["B", "2i", 0.1418, 0.2532, 0.9828], ["B", "2i", 0.2059, 0.7041, 0.8825], ["B", "2i", 0.2378, 0.5043, 0.5288], ["B", "2i", 0.2439, 0.1106, 0.6989], ["B", "2i", 0.2587, 0.995, 0.9553], ["B", "2i", 0.2772, 0.8027, 0.6299], ["B", "2i", 0.3035, 0.3872, 0.7813], ["B", "2i", 0.3543, 0.2433, 0.4757], ["B", "2i", 0.487, 0.7331, 0.0173], ["O", "2i", 0.0475, 0.135, 0.6623], ["O", "2i", 0.0517, 0.6559, 0.9628], ["O", "2i", 0.123, 0.1037, 0.0101], ["O", "2i", 0.1233, 0.6236, 0.4456], ["O", "2i", 0.1565, 0.3162, 0.8349], ["O", "2i", 0.157, 0.7825, 0.7529], ["O", "2i", 0.1627, 0.2303, 0.429], ["O", "2i", 0.1735, 0.8308, 0.5133], ["O", "2i", 0.248, 0.4976, 0.6664], ["O", "2i", 0.3154, 0.2558, 0.0539], ["O", "2i", 0.3202, 0.0135, 0.8183], ["O", "2i", 0.3457, 0.8702, 0.0435], ["O", "2i", 0.3471, 0.3961, 0.4653], ["O", "2i", 0.3942, 0.1611, 0.6153], ["O", "2i", 0.3974, 0.6653, 0.9311], ["O", "2i", 0.4782, 0.8061, 0.6269], ["O", "2i", 0.4793, 0.3664, 0.8446]]}}, "values": {"volume_Å3_per_atom": 10.6, "density_g_per_cm3": 3.54, "formation_energy_eV_per_atom": -2.659, "band_gap_eV": 5.81, "least_direct_gap_eV": 5.85, "magnetic_order": "none"}, "measured": ["Measured at an unlisted temperature: a = 6.713 Å, b = 9.870 Å, c = 10.000 Å, α = 76.86°, β = 83.20° and γ = 73.33° (Liu et al., Dalton Transactions, 2014; COD 7031260). The relaxed volume is 0.3% smaller. In the measured cell, the relaxed fractional coordinates put every atom within 0.08 Å of its measured place."], "notes_on_the_results": {"notes": ["Relaxed Ba₂B₁₀O₁₇: space group P-1, 58 atoms in the primitive cell, 10.60 Å³ per atom, 3.54 g/cm³", "Neighbours: Ba1 has 12 O at 2.71 to 3.24 Å. Ba2 has 10 O at 2.70 to 3.10 Å [1 more O at 3.54 Å]. B1, B2, B9 and B10 have 4 O at 1.45 to 1.51 Å. B3, B4, B5, B6, B7 and B8 have 3 O at 1.36 to 1.40 Å. O1, O3, O4, O5, O6, O8, O11, O12, O13, O14 and O17 have 2 B at 1.36 to 1.51 Å (119 to 134° apart) and 1 Ba at 2.70 to 3.00 Å. O2 has 2 B at 1.38 and 1.49 Å (123° apart) and 2 Ba at 2.80 and 3.20 Å. O7, O10 and O15 have 2 B at 1.37 to 1.48 Å (119 to 129° apart) and 2 Ba at 2.71 to 3.17 Å. O9 has 2 B at 1.39 and 1.40 Å (134° apart) and 1 Ba at 3.24 Å. O16 has 2 B at 1.37 and 1.49 Å (124° apart) and 2 Ba at 3.10 and 3.20 Å. The shortest Ba–B distance is 3.18 Å.", "Formation energy: −2.659 eV per atom, from bcc Ba (space group Im-3m), α-rhombohedral B (space group R-3m) and O₂ molecules.", "Magnetism: no moments survive from a start with parallel spins.", "Band gap (vdW-DF-cx): 5.81 eV, indirect, from the zone-boundary point k = (0.5, 0, 0) to the zone-boundary point k = (0, 0, 0.5). The least direct gap is 5.85 eV, at the zone-boundary point k = (0.5, 0, 0). Here k is in the reciprocal axes of the conventional cell."]}, "run_times": {"this_calculation": ["The learned potential PET-MAD, first guess at the structure, which DFT may not use (58 atoms): 33 s on 4 vCPUs (AMD EPYC).", "VASP, vdW-DF-cx single point, 2 runs (58 atoms): 8.1 min (40 k-points) and 9.7 min (12 k-points, spin-polarised, light settings) on 32 vCPUs (Intel Xeon).", "The learned potential PET-OMat, finite-difference Hessian to precondition DFT's relaxation (58 atoms): 36 s on 4 vCPUs (Intel Xeon).", "VASP, vdW-DF-cx relaxation (58 atoms, 12 k-points, 6 steps): 19 min on 32 vCPUs (AMD EPYC).", "VASP, vdW-DF-cx single point with band energies (58 atoms, 18 k-points, bands at 123 k-points): 25 min on 32 vCPUs (Intel Xeon).", "Together these used 33 vCPU-hours."]}}